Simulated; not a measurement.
{"formula": "EuF2", "space_group": "Fm-3m", "property": "the optical frequencies, with the atoms that move in each", "method": {"name": "lattice dynamics at Γ, starting from the crystal as relaxed in PBEsol", "program": "our DFT code", "run_in": "PBEsol", "as_run": ["Our DFT code calculated the vibrations at Γ by perturbation theory in PBEsol, for the relaxed crystal, in its magnetic order."], "in_general": "The harmonic frequencies at the zone centre of the primitive cell are calculated in the ground state's own method and magnetic order, for a metal or an insulator. They leave out the longitudinal shift, anharmonicity and the rest of the zone, so they can't show that a crystal is stable. Against 15 or more crystals' measurements, r²SCAN's and HSE06's highest frequency was typically 2 or 3% off, more if soft. Our DFT code gives the force constants, or VASP the forces on displaced atoms, from which our own scripts take them. The scripts impose the crystal's symmetry and the acoustic sum rule, and find the modes.", "caveats": ["The ground state's runs didn't search the filling of the open d or f shell, so a state of lower energy, perhaps with a gap, may have been missed."]}, "notes": ["Our DFT code calculated the vibrations at Γ by perturbation theory in PBEsol, for the relaxed crystal, in its magnetic order."], "structure": {"cell": {"a": 5.761}, "sites": [["Eu", "4a", 0, 0, 0], ["F", "8c", 0.25, 0.25, 0.25]], "relaxed_in": "PBEsol", "starting_structure": "a measured one from the Crystallography Open Database"}, "values": {"lowest_optical_vibration_at_Γ_in_cm⁻¹": 175, "highest_vibration_at_Γ_without_the_longitudinal_shift_in_cm⁻¹": 281}, "notes_on_the_results": {"notes": ["Optical vibrations at Γ in cm⁻¹, each with the element that has the largest share of its kinetic energy: 175 (×3, 80% F), 281 (×3, 100% F).", "Each element's frequency in cm⁻¹, if one of its atoms moved in every primitive cell, all in step, with the other atoms held, as a root mean square over sites and directions: Eu 78 and F 227. The root mean square of all the frequencies at Γ, with the three acoustic ones as zero, is 191 cm⁻¹."]}, "run_times": {"this_calculation": ["Our DFT code, PBEsol DFPT Γ-point phonons with their ground state (3 atoms, 16×16×16 k-mesh, spin-polarised): 52 s on 16 vCPUs (Intel Xeon)."]}}